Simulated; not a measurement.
{"formula": "Ce4Co2Sn5", "space_group": "C2/m", "property": "a calculation that gave no result", "of": {"calculation": "small strains"}, "method": {"name": "small strains, for the crystal as relaxed in r²SCAN", "program": "The DFT code for the ground state"}, "notes": ["The remaining notes are on the crystal's structure and ground state.", "r²SCAN leaves the 4f electron of trivalent Ce at the Fermi level, which can make an insulator a metal. A partly filled 4f shell has several states in r²SCAN, and a calculation can end in one that is up to 0.1 eV per atom above the lowest. r²SCAN puts the magnetic metals Cr, Fe and Co too low in energy beside many of their compounds, so one that has been made can seem unstable, most of all where that element is among its competing phases.", "r²SCAN can give a metal moments that are too large, or that the real one lacks, and can choose the wrong order."], "caution": "The crystal's structure or ground state is in some doubt; see the notes after the results.", "structure": {"cell": {"a": 14.241, "b": 4.553, "c": 11.079, "beta": 128.37}, "sites": [["Ce", "4i", 0.0666, 0, 0.7221], ["Ce", "4i", 0.3319, 0, 0.7178], ["Co", "4i", 0.231, 0, 0.1474], ["Sn", "2a", 0, 0, 0], ["Sn", "4i", 0.3482, 0, 0.0225], ["Sn", "4i", 0.3754, 0, 0.4499]], "relaxed_in": "r²SCAN", "starting_structure": "a calculated one from the Materials Project"}, "ground_state": {"method": "r²SCAN", "program": "dft", "energy_above_hull_meV_per_atom": 42, "magnetic_order": "antiferromagnetic", "kind_of_order_is_decided_in_this_method": false}, "notes_on_the_results": {"notes": ["A strained cell's electrons did not reach self-consistency.", "The remaining notes are on the crystal's structure and ground state.", "The magnetic order is undecided, since the lowest states are too close to rank with confidence.", "In its magnetic order, a distortion strains the crystal by up to 0.3% and shifts atoms by up to 0.01 Å, which is averaged out in the structure that is given."]}, "run_times": {"this_calculation": ["r²SCAN relaxation in a fixed cell for the elastic constants, with its SCF unconverged, 16 runs (22 atoms, 150 k-points, spin-polarised): from 5.5 min to 18 min on 16 vCPUs, summing to 3.1 h."]}}